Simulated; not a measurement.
{"formula": "NiCu3", "space_group": "P-6m2", "property": "magnetic ground state among collinear orders", "method": {"name": "r²SCAN", "program": "dft", "known_error": "On metals of V to Ni other than oxides and halides in our tests, it told rightly whether a magnet has a net moment or is an antiferromagnet in 82 of 96, made strong magnets' net moments 14% too large on average, and gave moments to 13 of 22 that have no magnetic order. Its competing phases and elements may have used any of our builds. Put on one zero, their energies agreed within 0.13 meV per atom in nine of ten, but about one magnetic run in fifty ended in another state."}, "notes": ["The moments are spins alone, and a site's is that within a sphere whose radius is about 0.4 of its atom's shortest bond.", "Plain r²SCAN's moments in the antiferromagnetic metals that we tested were about right where the measured ones are large, but 1 to 2 μB too high where those are about 2 μB or less. Plain r²SCAN also gives moments, small or large, to many metals that have no magnetic order."], "caution": "Some of these results are doubtful; see the notes after them.", "structure": {"cell": {"a": 2.497, "c": 8.264}, "sites": [["Ni", "1a", 0, 0, 0], ["Cu", "1b", 0, 0, 0.5], ["Cu", "2h", "1/3", "2/3", 0.247]], "relaxed_in": "r²SCAN", "starting_structure": "a calculated one from the Alexandria database"}, "values": {"magnetic_order": "antiferromagnetic", "kind_of_order_is_decided_in_this_method": false, "net_moment_μB_per_formula_unit": 0.0, "site_moments_μB": {"Ni": [0.39, -0.39]}, "list_of_orders": [{"order": "the ground state's order (spins opposed in all of the Ni–Ni pairs at 8.25 Å)", "energy_meV_per_magnetic_atom": -0.8}, {"order": "parallel spins", "energy_meV_per_magnetic_atom": 0}, {"order": "no moments", "energy_meV_per_magnetic_atom": 4.4}]}, "ground_state": {"method": "r²SCAN", "program": "dft", "energy_above_hull_meV_per_atom": 29}, "notes_on_the_results": {"notes": ["By their coarse meshes of k-points, the list's energies can be several meV off.", "The magnetic order is undecided, since the lowest states are too close to rank with confidence. The values are for one of them. Spins are parallel out to 7.49 Å, and opposed in all of the Ni–Ni pairs at 8.26 Å and in all at 8.63 Å. The spins form alternating (001) layers, 8.3 Å apart. DFT often gives a metal weak moments that the real one lacks, so this one's may not be real.", "This is the lowest state found from five collinear starts. The list's distances and energies, per Ni, are from rougher runs with fewer k-points, on the structure relaxed from parallel spins. With the two compared states relaxed and with the full k-points, this state lies 0.5 meV per Ni below parallel spins."]}}